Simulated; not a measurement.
{"formula": "C4H7AgN2O3", "space_group": "C222_1", "property": "refractive index and optical absorption", "method": {"name": "r²SCAN+rVV10 by independent particles, moved to HSE06's gap, without excitons, local fields, phonons or spin–orbit coupling", "program": "dft", "known_error": "In our tests on 54 crystals with direct gaps over 1.2 eV, it missed the refractive index measured below the gap by 3% on average, while Abbe numbers were about a quarter too high, and absorption near the edge was often only half the measured."}, "notes": ["Local fields would lower the index and the absorption most for light polarised perpendicular to its chains.", "The remaining notes are on the crystal's structure and ground state.", "r²SCAN+rVV10 puts Cu's and Ag's filled d levels too high, so such a compound's gap is typically 0.6 to 1.1 eV too narrow, and can close."], "structure": {"cell": {"a": 7.411, "b": 7.745, "c": 21.034}, "sites": [["Ag", "8c", 0.1105, 0.038, 0.4276], ["C", "8c", 0.0059, 0.4245, 0.5746], ["C", "8c", 0.1918, 0.4244, 0.7036], ["C", "8c", 0.195, 0.4975, 0.5868], ["C", "8c", 0.2211, 0.4367, 0.3459], ["O", "8c", 0.0136, 0.2946, 0.9592], ["O", "8c", 0.1214, 0.5148, 0.9012], ["O", "8c", 0.1294, 0.2814, 0.6884], ["N", "8c", 0.162, 0.1242, 0.0695], ["N", "8c", 0.233, 0.4667, 0.7633], ["H", "8c", 0.1232, 0.3339, 0.3365], ["H", "8c", 0.144, 0.1197, 0.8407], ["H", "8c", 0.1698, 0.2309, 0.098], ["H", "8c", 0.1807, 0.1735, 0.025], ["H", "8c", 0.2048, 0.3892, 0.4442], ["H", "8c", 0.19, 0.39, 0.7991], ["H", "8c", 0.2162, 0.0852, 0.7247]], "relaxed_in": "r²SCAN+rVV10", "starting_structure": "a measured one from the Crystallography Open Database"}, "values": {"refractive_index_at_long_wavelengths": 1.73, "electronic_permittivity": 2.98, "refractive_index_at_589_nm": 1.75, "refractive_index_at_589_nm_by_polarisation": {"along a": 1.73, "along b": 1.77, "along c": 1.75}, "birefringence_at_long_wavelengths": 0.042, "birefringence_at_589_nm": 0.042, "abbe_number": 41, "onset_of_direct_absorption_at_1_per_μm_eV": 4.98, "onset_above_band_gap_eV": 0.02, "onset_of_direct_absorption_at_10_per_μm_eV": 5.5, "direct_absorption_at_589_nm_per_μm": 0, "efficiency_of_an_ideal_solar_cell_0.5_μm_thick_by_direct_absorption_percent": 0.0}, "ground_state": {"method": "r²SCAN+rVV10", "program": "dft", "energy_above_hull_meV_per_atom": 153, "magnetic_order": "none"}, "notes_on_the_results": {"notes": ["Every transition is moved up by 1.14 eV, which makes the least direct gap 4.97 eV, as in HSE06. That is also its band gap, to within 0.02 eV.", "The transition across r²SCAN+rVV10's least direct gap, at Γ, is weak: its Kane energy 2|p|²/m is 0.19 eV, as a mean over polarisations (0.00 along a, 0.05 along b and 0.53 along c). That is summed over the 2 transitions within about 0.03 eV of the lowest. The first transition at that point whose mean Kane energy is 1 eV or more lies 1.21 eV higher.", "Some polarisation reaches 1 per μm at 4.97 eV, and at 5.32 eV all of them do, a spread of 0.35 eV. By axis, it is first reached at 5.22 eV along a, 5.32 eV along b and 4.97 eV along c.", "Up to 12 eV, the mean ε₂, smoothed by 0.1 eV, has peaks of 0.89 at 5.6 eV, 3.5 at 7.4 eV and 2.5 at 9.6 eV.", "The onsets share the error of HSE06's gap. In our tests on crystals other than halides to which it gave 4 to 6 eV, HSE06 missed 14 measured band gaps by 0.4 eV on average, nearly always too narrow, and 28 edges of absorption by as much, either way.", "The remaining notes are on the crystal's structure and ground state.", "Its volume ends 6% smaller than in the measured structure from which it began. The calculation leaves out thermal and zero-point expansion."]}, "run_times": {"this_property": ["HSE06 single point with band energies (68 atoms, 15 k-points, bands at 6 k-points): 77 s on 16 vCPUs (AMD EPYC).", "r²SCAN+rVV10 single point with independent-particle optics (68 atoms, 32 k-points, 16-point k-mesh for the optics, 294 bands, k·p interpolation between the k-points): 61 s on 16 vCPUs (AMD EPYC).", "r²SCAN+rVV10 single point with independent-particle optics (68 atoms, 32 k-points, 1 k-point for the optics, 99 empty bands): 44 s on 16 vCPUs (AMD EPYC).", "Together these used 49 vCPU-minutes."]}}